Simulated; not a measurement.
{"formula": "GaH2(BH4)", "space_group": "C2/c", "property": "effective masses", "method": {"name": "r²SCAN+rVV10 without spin–orbit coupling or phonons, as the bare bands' conductivity masses, averaged over each edge's carriers at 300 K", "program": "The DFT code and BoltzTraP2 26.3.1", "known_error": "In our tests against HSE06 with spin–orbit coupling, r²SCAN's mean masses were 8% off for the electrons of 12 semiconductors and 13% off for the holes of nine, which were mostly too light."}, "notes": ["A carrier's mass is the harmonic mean over directions.", "The distance to the next band is the least at one k-point, among the states within 0.1 eV of the edge.", "Coordinates of k are in the reciprocal axes of the conventional cell.", "The remaining notes are on the crystal's structure and ground state.", "The gap in r²SCAN+rVV10 is typically 20 to 30% too narrow, by our tests."], "values": {"electron_mass_mₑ": 0.8, "electron_masses_by_direction_mₑ": {"at 9° from [10−1]": 0.57, "at 13° from [101]": 0.73, "along b": 1.6}, "electron_density_of_states_mass_mₑ": 0.82, "effective_density_of_conduction_states_at_300_K_per_cm3": 1.9e+19, "conduction_bottom_at": "Γ", "distance_to_the_next_conduction_band_eV": 0.15, "hole_mass_mₑ": 1.5, "hole_masses_by_direction_mₑ": {"at 13° from [101]": 1.1, "at 9° from [10−1]": 1.8, "along b": 1.9}, "hole_density_of_states_mass_mₑ": 2.4, "effective_density_of_valence_states_at_300_K_per_cm3": 9.1e+19, "valence_top_at": "near k = (0.15, 0, 0.4)", "distance_to_the_next_valence_band_eV": 0.0}, "structure": {"cell": {"a": 13.417, "b": 8.726, "c": 9.787, "beta": 125.21}, "sites": [["Ga", "4e", 0, 0.189, 0.25], ["Ga", "8f", 0.1909, 0.384, 0.7859], ["B", "4e", 0, 0.6695, 0.25], ["B", "8f", 0.1524, 0.0667, 0.513], ["H", "8f", 0.0141, 0.2524, 0.6602], ["H", "8f", 0.0762, 0.0121, 0.3715], ["H", "8f", 0.0806, 0.2523, 0.1992], ["H", "8f", 0.0838, 0.4204, 0.8467], ["H", "8f", 0.1273, 0.0136, 0.6034], ["H", "8f", 0.1418, 0.477, 0.6268], ["H", "8f", 0.1596, 0.2048, 0.5223], ["H", "8f", 0.2401, 0.2636, 0.1288], ["H", "8f", 0.2494, 0.0243, 0.536]], "relaxed_in": "r²SCAN+rVV10", "starting_structure": "a calculated one from the Materials Project"}, "ground_state": {"method": "r²SCAN+rVV10", "program": "dft", "energy_above_hull_meV_per_atom": 63, "magnetic_order": "none"}, "run_times": {"this_property": ["r²SCAN+rVV10 single point with band energies, 6 runs (48 atoms, 24 k-points): from 8 s (bands at 1 k-point) to 36 s (bands at 320 k-points) on 16 vCPUs (AMD EPYC), summing to 2.4 min.", "BoltzTraP2, band interpolation and Boltzmann transport (48 atoms, 6 bands, 542 irreducible k-points): 5 s on 4 vCPUs (AMD EPYC).", "Together these used 38 vCPU-minutes."]}}